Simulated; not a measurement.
{"formula": "La6Rh3Pt", "space_group": "P2_1/m", "property": "orbital make-up of the electronic states", "method": {"name": "r²SCAN, with Löwdin's projections of the states", "program": "our DFT code", "known_error": "In our tests on 61 crystals, our DFT code and VASP agreed within 0.05 eV on a centre and 1 point on a share nine times in ten, but another choice of orbitals often changes a share by 10 to 60% of itself, and typically moves a centre by 0.1 eV, or by 0.3 for an early metal's d and 0.7 for a metal's p."}, "notes": ["Our DFT code projects the states on free atoms' orbitals, made orthogonal by Löwdin's method, and our own script averages over energy, so counts and shares are approximate.", "A shell's centre is the mean energy of the middle 80% of its filled states, over all its element's atoms, and its marks are the means around their 10% and 90% points. Its count includes its share of the bonds, so a formally empty shell has one too.", "Energies are from the Fermi level, and states are counted down to −12 eV, or −17 for La 5d. A shell may have gaps between its marks, so its centre is a mean and needn't be a level. Weight in a distant band can pull a mark far out, and the centre too.", "Densities of states are of both spins, and are converged to about 5%, except beside narrow peaks and in dips. Those at the Fermi level are averaged over about 0.1 eV, so beside a steep edge they take in its tail.", "The rest of the states lies in shells that aren't named, such as most elements' outer s, or in no orbital, as between the atoms. Most metals' empty p shells aren't projected on, so their neighbours' counts and shares take in part of that weight.", "The d shell of La is wide enough to take in part of the neighbours' states, so its weight in the filled states and at the Fermi level can be too high.", "The f shell of La is empty in the free atom, so its count is mixed in from other states, and its weight in the filled states and at the Fermi level depends much on the projection.", "These states are calculated without spin–orbit coupling, which would split Pt 5d."], "values": {"filled_shells": {"La 5d": {"electrons_per_atom": 2.1, "centre_eV": -2.07, "lower_mark_eV": -3.6, "upper_mark_eV": -0.3}, "La 4f": {"electrons_per_atom": 0.2, "centre_eV": -2.23, "lower_mark_eV": -3.3, "upper_mark_eV": -0.3}, "Rh 4d": {"electrons_per_atom": 8.3, "centre_eV": -2.68, "lower_mark_eV": -3.3, "upper_mark_eV": -2.2}, "Pt 5d": {"electrons_per_atom": 9.0, "centre_eV": -3.38, "lower_mark_eV": -3.7, "upper_mark_eV": -2.7}}, "states_at_the_fermi_level_per_eV_per_atom": 0.72, "mean_states_per_eV_per_atom_in_ranges_from_the_fermi_level": {"−1.5 to 0 eV": 0.48, "−0.3 to 0 eV": 0.69, "0 to 0.3 eV": 0.68, "0 to 1.5 eV": 1.22}, "shares_at_the_fermi_level_percent": {"La 5d": 66, "La 4f": 6, "Rh 4d": 6, "Pt 5d": 1, "the rest": 21}, "states_at_the_fermi_level_per_eV_per_atom_of_its_element": {"La 5d": 0.79, "La 4f": 0.074, "Rh 4d": 0.14, "Pt 5d": 0.1}}, "structure": {"cell": {"a": 12.04, "b": 4.171, "c": 12.327, "beta": 110.71}, "sites": [["La", "2e", 0.0529, 0.25, 0.3939], ["La", "2e", 0.2336, 0.25, 0.7656], ["La", "2e", 0.3995, 0.25, 0.5669], ["La", "2e", 0.4427, 0.25, 0.1038], ["La", "2e", 0.7421, 0.25, 0.7317], ["La", "2e", 0.9022, 0.25, 0.0545], ["Rh", "2e", 0.419, 0.25, 0.3394], ["Rh", "2e", 0.6683, 0.25, 0.0573], ["Rh", "2e", 0.9963, 0.25, 0.793], ["Pt", "2e", 0.8108, 0.25, 0.4351]], "relaxed_in": "r²SCAN", "starting_structure": "a calculated one from the Alexandria database"}, "ground_state": {"method": "r²SCAN", "program": "our DFT code", "energy_above_hull_meV_per_atom": 17, "magnetic_order": "none"}, "notes_on_the_results": {"notes": ["Within 1.5 eV of the Fermi level the density of states, per eV and atom and averaged over about 0.1 eV, is highest (1.80) at +1.45 eV. Within 1.5 eV of the Fermi level it is lowest (0.23) at −1.35 eV."]}, "run_times": {"this_property": ["Our DFT code, r²SCAN single point with density of states (20 atoms, 108 k-points, 576-point k-mesh for the density of states): 2.9 min on 16 vCPUs (AMD EPYC)."]}}